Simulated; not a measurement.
{"formula": "Na3Ce3TiS8", "space_group": "R-3m", "property": "plasma frequency and Fermi velocity", "method": {"name": "r²SCAN", "program": "The DFT code and BoltzTraP2 26.3.1", "known_error": "In our tests on 28 metals, its plasma frequencies missed the measured ones by 13% in the median and were mostly too high, most of all in the magnets Fe and FeSn, at 1.7 and 2.6 times the measured."}, "notes": ["BoltzTraP2 interpolated the bands from 189 irreducible k-points. The sums over the Fermi surface are at 300 K, without spin–orbit coupling. The plasma frequency is Drude's, unscreened. All electrons are taken to have one mean free path λ, which isn't calculated. Correlations that make electrons heavier are left out.", "These are the figures of the magnetic order that is given, and can change much with that order.", "Where Ce's 4f states lie at the Fermi level, their correlation can make the real velocity and plasma frequency far lower.", "The remaining notes are on the crystal's structure and ground state.", "r²SCAN leaves the 4f electron of trivalent Ce at the Fermi level, which can make an insulator a metal. A partly filled 4f shell has several states in r²SCAN, and a calculation can end in one that is up to 0.1 eV per atom above the lowest.", "r²SCAN can give a metal moments that are too large, or that the real one lacks, and can choose the wrong order."], "caution": "Some of these results are doubtful; see the notes after them.", "structure": {"cell": {"a": 8.072, "c": 19.891}, "sites": [["Na", "9d", 0.5, 0, 0.5], ["Ce", "9e", 0.5, 0, 0], ["Ti", "3a", 0, 0, 0], ["S", "6c", 0, 0, 0.2535], ["S", "18h", 0.1479, 0.8521, 0.0712]], "relaxed_in": "r²SCAN", "starting_structure": "a calculated one from the Alexandria database"}, "values": {"plasma_frequency_eV": 0.34, "rms_fermi_velocity_1e5_m_per_s": 0.58, "resistivity_times_mean_free_path_1e-16_ohm_m2": 358, "lowest_plasma_frequency_eV": 0.09, "highest_plasma_frequency_eV": 0.42, "resistivity_times_mean_free_path_along_best_axis_1e-16_ohm_m2": 251, "resistivity_times_mean_free_path_along_worst_axis_1e-16_ohm_m2": null, "spin_polarisation_of_current_percent": 100}, "ground_state": {"method": "r²SCAN", "program": "dft", "energy_above_hull_meV_per_atom": 41, "magnetic_order": "ferromagnetic", "kind_of_order_is_decided_in_this_method": false}, "notes_on_the_results": {"notes": ["The plasma frequency is 0.42 eV in the ab plane and 0.09 along c, with a root mean square of 0.34.", "The resistivity times λ is 251 × 10⁻¹⁶ Ω m² in the ab plane and 2400 along c, with a harmonic mean of 358. A product of over 999 isn't given as a value, since it is only rough, and the k-mesh's noise can make it far too low.", "The mean plasma frequency is 0.34 eV for the majority spin and 0.01 eV for the minority spin, which add in squares. In these sums the two spins have 0.34 and 0.00 states per eV and atom. With one relaxation time, the current's spin polarisation is 100%, in favour of the majority spin.", "A plasma frequency under 0.2 eV may be mostly the k-mesh's noise.", "The remaining notes are on the crystal's structure and ground state.", "The magnetic order is undecided, since the states that were compared may fill their orbitals differently."]}, "run_times": {"this_property": ["r²SCAN single point with band energies, 5 runs (15 atoms, 6×6×6 k-mesh, spin-polarised): from 4.8 min (bands at 189 k-points) to 12 min (bands at 32 k-points) on 16 vCPUs (Intel Xeon), summing to 45 min.", "BoltzTraP2, band interpolation and Boltzmann transport, 3 runs (15 atoms, 9 bands): from 2 s (32 irreducible k-points) to 4 s (189 irreducible k-points) on 4 vCPUs (AMD EPYC), summing to 8 s.", "Together these used 12 vCPU-hours."]}}